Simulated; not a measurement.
{"formula": "FeCo2", "space_group": "C2/m", "property": "magnetic moments under pressure", "method": {"name": "r²SCAN, from cells of slightly less and more volume with the shape and atoms relaxed, at 0 K", "program": "dft", "known_error": "In our tests of r²SCAN on three strongly magnetic metals, the net moment's fall with pressure was within 12% of the measured one in two of them, but three times too small in YFe₂, and in 29 crystals whose d ln m/d ln V was 1 or more, another meta-GGA found no magnetic order in half, and typically differed by a factor of two in the rest."}, "notes": ["The remaining notes are on the crystal's structure and ground state.", "r²SCAN puts the magnetic metals Cr, Fe and Co too low in energy beside many of their compounds, so one that has been made can seem unstable, most of all where that element is among its competing phases.", "r²SCAN can give a metal moments that are too large, or that the real one lacks, and can choose the wrong order."], "caution": "The crystal's structure or ground state is in some doubt; see the notes after the results.", "structure": {"cell": {"a": 8.487, "b": 3.982, "c": 4.897, "beta": 125.28}, "sites": [["Fe", "4i", 0.1691, 0, 0.0868], ["Co", "4i", 0.1661, 0, 0.5833], ["Co", "4i", 0.4981, 0, 0.2482]], "relaxed_in": "r²SCAN", "starting_structure": "a calculated one from the Alexandria database"}, "values": {"log_moment_slope_with_log_volume": 0.41, "hydrostatic_bulk_modulus_GPa": 199}, "ground_state": {"method": "r²SCAN", "program": "dft", "energy_above_hull_meV_per_atom": 27, "magnetic_order": "ferromagnetic"}, "notes_on_the_results": {"notes": ["With 2% less and more volume (steps of 0.02 in ln V), and the shape and atoms relaxed, in the same magnetic order, the pressure changes by +4.14 and −3.81 GPa, which is a bulk modulus of 199 GPa. Each 1% of volume changes a by 0.33%, b by 0.34% and c by 0.32%, and the angles too.", "The integral of the spin density's size, which is 2.48 μB per atom, changes by −0.86% when squeezed and by +0.79% when stretched, so d ln m/d ln V is 0.41. The net moment changes by −0.047 and +0.041 μB per formula unit.", "The remaining notes are on the crystal's structure and ground state.", "Another structure of this formula, one from Alexandria in space group P4/mmm, lies 16 meV per atom below the crystal."]}, "run_times": {"this_property": ["r²SCAN relaxation in a fixed cell, 7 runs (6 atoms, 1,350 k-points, spin-polarised): from 22 s (2 steps) to 46 s (3 steps) on 16 vCPUs (Intel Xeon), summing to 3.8 min."]}}